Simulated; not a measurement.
{"formula": "CaPdF4", "space_group": "I-4m2", "property": "band gap", "method": {"name": "HSE06, without phonons or spin–orbit coupling, but for the values that name the coupling", "program": "dft", "known_error": "We have no test on such crystals, and in our tests on nine compounds of Pd, Pt or Ir without moments, none an oxide, fluoride or chloride, HSE06 missed the measured gap by 0.3 eV on average, either way."}, "notes": ["If this gap lies between the filled and the empty d levels of Pd, excitations within that shell can absorb light far below it.", "Coordinates of k are in the reciprocal axes of the conventional cell."], "caution": "The crystal's structure or ground state is in some doubt; see the notes after the results.", "structure": {"cell": {"a": 5.649, "c": 5.467}, "sites": [["Ca", "2a", 0, 0, 0], ["Pd", "2c", 0, 0.5, 0.25], ["F", "8h", 0.2457, 0.7457, 0.25]], "relaxed_in": "r²SCAN", "starting_structure": "a calculated one from the Alexandria database"}, "values": {"band_gap_eV": 4.01, "gap_type": "indirect", "valence_top_at": "Γ", "conduction_bottom_at": "zone-boundary point k = (0.5, 0.5, 0.5)", "least_direct_gap_eV": 4.14, "least_direct_gap_at": "zone-boundary point k = (0.5, 0.5, 0.5)", "band_gap_with_spin_orbit_eV": 3.96}, "ground_state": {"method": "r²SCAN", "program": "dft", "energy_above_hull_meV_per_atom": 131, "band_gap_eV": 2.15, "magnetic_order": "none"}, "notes_on_the_results": {"notes": ["The gap with spin–orbit coupling is HSE06's, less the 0.05 eV that the coupling takes from the gap in r²SCAN on this structure.", "The remaining notes are on the crystal's structure and ground state.", "Another structure of this formula, one from the Materials Project in space group I4/mcm, lies 123 meV per atom below the crystal."]}, "run_times": {"this_property": ["HSE06 single point with band energies (6 atoms, 5×5×5 k-mesh, bands at 5 k-points): 12 s on 16 vCPUs (AMD EPYC).", "r²SCAN+SOC single point with band energies (6 atoms, 5×5×5 k-mesh, with a search for the band edges over many further k-points): 10 s on 16 vCPUs (AMD EPYC).", "Together these used 5.9 vCPU-minutes.", "Of these, the runs added for a study of the band edges with spin–orbit coupling (methods run: r²SCAN+SOC) used 2.7 vCPU-minutes.", "A calculation may also rest on runs that weren't added for it."]}}